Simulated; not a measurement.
{"formula": "Ca2Pd2Al", "space_group": "Fdd2", "property": "Bader charges", "method": {"name": "r²SCAN, with Bader's analysis of the density", "program": "our DFT code", "known_error": "In our tests on over 100 crystals, our DFT code's and VASP's mean charges of an element differed by 0.01 e in the median, and by about 0.3 e at most, in perchlorates, where our DFT code's match a calculation with all the electrons."}, "notes": ["A Bader charge is not an oxidation state: in a salt it's usually smaller, and in an alloy it also counts how the atoms share the space.", "Our own script averages the atoms' charges, and gives any maximum of the density on a bond between two like atoms of a non-metal or metalloid to those atoms.", "Electrons between the atoms, as in an electride, count as an atom's unless the density has a maximum there."], "structure": {"cell": {"a": 10.035, "b": 15.252, "c": 5.734}, "sites": [["Ca", "16b", 0.0818, 0.2011, 0], ["Pd", "16b", 0.0855, 0.1279, 0.4967], ["Al", "8a", 0, 0, 0.2663]], "relaxed_in": "r²SCAN", "starting_structure": "a guess, made by putting other elements into another crystal's structure, and relaxing or resizing it with learned potentials"}, "values": {"mean_charges_e": {"Ca": 1.36, "Pd": -1.83, "Al": 0.93}, "mean_basin_volumes_Å3": {"Ca": 14.9, "Pd": 31.5, "Al": 16.9}}, "ground_state": {"method": "r²SCAN", "program": "our DFT code", "energy_above_hull_meV_per_atom": 15, "magnetic_order": "none"}, "notes_on_the_results": {"notes": ["The remaining notes are on the crystal's structure and ground state.", "The crystal lies 15 meV per atom above another structure of this formula, one from the Materials Project in space group C2/c."]}, "run_times": {"this_property": ["Our DFT code, r²SCAN single point with Bader charges (10 atoms, 480 k-points): 1.7 min on 4 vCPUs (Intel Xeon)."]}}